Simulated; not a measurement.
{"material": "amorphous SiO₂/largely crystalline HfO₂ with an oxide layer of 75% Rb and 25% Ti", "family": "dipole layers between amorphous silica and largely crystalline hafnia", "design": {"dopant": "Ti", "codopant": "Rb", "share": 75}, "added_cations_1e14_per_cm2": {"Rb": 5.44, "Ti": 1.81}, "method": "Learned potentials made this structure. NEP89 quenched the two films, and PET-MAD relaxed them, and then, with every mass set to 25 u, melted the middle of the stack at 5000 K, held it at 3200 K for 4.5 ps, cooled it to 1400 K in 9 ps and then to 100 K, and relaxed it. r²SCAN at 500 eV (PAW, Γ point, dipole correction) then relaxed it for up to 12 steps, towards 0.12 eV/Å. Atoms tagged 0 stayed where the potentials put them, and those tagged 2 moved as one body. The undoped stacks' and crystalline oxides' values were calculated beforehand in the DFT code, with the same PAW files. A threshold shift is the vacuum step of a blank, which is the same stack with a layer of HfO₂, less this stack's.", "check_against_measurements": "This method missed its check: for six elements, differences between mean shifts were 0.32 V off, where 0.25 was allowed and predicting no change gives 0.44. That supports a large change's direction, and not its size. The other quantities are unchecked. No measured shift was compared for Rb. Measured with Ti alone, in other stacks: about +0.25 V for 1 nm of its oxide (Maeng et al., Applied Physics Letters 96, 082905, 2010).", "limits": "There is no silicon channel, gate metal or fixed charge, and the layer was put at the interface by hand. The potentials have no explicit long-range electrostatics. PET-MAD's energies favour large dipoles more than r²SCAN's do, so it probably exaggerates differences between layers. The slab's free faces can set its gap. The melt's height is fixed by an assumed volume for each oxide, which the added thickness mostly repeats.", "note": "This is one small glass. Its step scatters from glass to glass by 0.6 to 1.2 V, depending on the layer, so only the mean of many is a prediction. A state's shares are as the DFT code divides it among the atoms, and another division would give other shares.", "zero_of_the_shifts": "The blank only adds HfO₂ to HfO₂, which should shift nothing, yet its vacuum step lies 0.26 ± 0.05 V from that of the stack with no layer, for an unknown cause. So the zero of these shifts is unsure by about that much, and those from the blank were mostly more negative than the measured ones.", "threshold_shift_of_all_cells_V": {"mean": -1.564, "standard_error": 0.106, "cells": 126, "mean_from_the_stack_with_no_layer": -1.302}, "r2SCAN": {"vacuum_step_hafnia_less_silica_eV": 0.171, "slab_gap_eV": 3.761, "highest_filled_state_shares": {"O": 0.95, "Si": 0.0, "Hf": 0.05, "Ti": 0.0, "Rb": 0.0}, "lowest_empty_state_shares": {"O": 0.61, "Si": 0.37, "Hf": 0.0, "Ti": 0.0, "Rb": 0.02}, "threshold_shift_V": -1.438, "largest_force_left_eV_per_angstrom": 0.119, "dopants": {"Rb": {"effective_coordination_number": 6.26, "oxygen_bond_angstrom": 2.952, "share_of_its_oxygens_on_Si": 0.59, "share_of_its_oxygens_on_Hf": 0.41}, "Ti": {"effective_coordination_number": 4.18, "oxygen_bond_angstrom": 1.847, "share_of_its_oxygens_on_Si": 0.44, "share_of_its_oxygens_on_Hf": 0.56}}, "Si_O_Si_bridges": 45, "oxygens_on_one_Si": 6, "O_O_bonds": 0}, "structure_from_the_learned_potentials": {"cell_angstrom": [10.5, 10.5, 29.0], "elements": "O O Si O O O O O O Si Si O Si Si Si O O O Si O O O Si O O O Si Si O O Si O O O Si O Si O O Si O O O O O Si O Si O Si Si O O Si Si Si O O O O O Si O O O O Si Si O O O O Hf O O Hf Hf O O Hf O O O Hf O O O O O O O O O Hf O O O Hf Hf O O Hf O Hf O O Hf O Hf O Hf O O O Hf O Hf Hf O O O O O Hf Hf O Hf Hf Hf Hf O O O O O O Hf O O O O Hf O O Ti Rb O Ti O Rb O Rb Rb Rb O O O Rb O", "tags": "011110111000001011111011111000010110111000100010011000110110111011010101211221211111222112112222112221111222212121111222221121121111112211222222111111111111111", "positions_angstrom": [[4.499, 5.243, 7.913], [1.997, 2.635, 9.545], [5.078, 4.577, 12.326], [6.669, 0.392, 15.11], [3.834, 9.258, 12.317], [5.368, 9.921, 7.743], [6.429, 5.228, 13.052], [0.397, 1.632, 11.476], [9.589, 5.852, 10.586], [0.792, 3.009, 8.563], [7.914, 2.068, 6.289], [8.447, 5.785, 8.422], [2.76, 0.124, 5.549], [0.438, 2.083, 5.778], [9.127, 6.851, 9.372], [2.792, 8.955, 5.135], [1.127, 6.128, 12.233], [10.436, 7.78, 9.05], [10.093, 6.608, 11.929], [7.908, 7.847, 9.631], [1.67, 9.129, 10.864], [0.823, 3.657, 5.394], [6.504, 7.939, 10.426], [6.063, 1.336, 9.722], [6.803, 7.417, 11.904], [10.235, 10.313, 9.645], [1.902, 2.246, 11.122], [3.788, 9.513, 7.936], [1.086, 4.467, 7.844], [6.609, 2.054, 5.284], [2.963, 7.455, 5.966], [6.326, 9.519, 10.507], [4.731, 3.863, 5.659], [4.927, 3.12, 12.799], [4.496, 5.705, 9.532], [4.02, 1.155, 5.13], [2.447, 5.283, 11.671], [10.011, 8.202, 11.564], [5.29, 7.151, 9.671], [8.201, 5.135, 6.965], [9.337, 1.757, 5.536], [6.716, 5.608, 6.396], [8.344, 0.977, 10.811], [8.079, 3.522, 6.993], [2.84, 0.066, 7.168], [6.01, 0.874, 8.158], [5.279, 4.756, 10.632], [5.057, 2.26, 5.816], [9.622, 5.495, 6.195], [9.833, 1.239, 10.297], [6.78, 0.49, 10.917], [3.342, 8.028, 7.443], [1.396, 0.926, 5.088], [5.08, 5.308, 6.384], [3.127, 9.869, 11.07], [7.308, 6.59, 13.18], [7.493, 1.018, 7.48], [2.881, 1.011, 11.412], [3.738, 5.556, 12.631], [1.676, 6.366, 5.983], [2.944, 5.714, 10.15], [7.518, 0.577, 13.743], [9.896, 2.609, 9.372], [4.261, 6.503, 5.585], [3.642, 9.751, 9.527], [8.971, 6.265, 13.057], [0.707, 5.04, 6.332], [0.245, 8.891, 10.228], [0.707, 1.94, 7.36], [2.054, 3.698, 11.834], [5.08, 1.998, 7.429], [6.48, 0.777, 12.46], [9.067, 4.717, 22.373], [5.496, 10.17, 20.291], [9.16, 10.254, 20.247], [3.816, 2.13, 23.478], [7.316, 2.131, 23.48], [0.964, 2.193, 15.062], [5.565, 6.079, 23.853], [3.866, 6.261, 19.626], [2.108, 7.466, 19.971], [3.585, 4.955, 18.163], [8.856, 7.45, 19.563], [9.215, 9.078, 18.42], [0.312, 8.853, 22.097], [9.068, 3.274, 23.902], [3.815, 8.852, 22.094], [5.811, 8.755, 16.416], [0.389, 10.388, 18.325], [3.82, 6.131, 21.894], [7.555, 4.956, 18.143], [9.155, 4.946, 20.235], [7.31, 8.851, 22.095], [9.06, 9.965, 22.38], [7.314, 6.132, 21.894], [9.061, 0.831, 23.852], [2.035, 4.989, 20.264], [0.345, 6.429, 19.741], [5.563, 9.969, 22.383], [7.32, 3.602, 22.086], [2.065, 3.272, 23.896], [0.292, 1.181, 19.849], [2.884, 2.172, 17.518], [9.188, 3.823, 18.349], [8.786, 2.205, 19.524], [0.316, 6.133, 21.893], [5.568, 4.719, 22.371], [5.564, 0.834, 23.859], [0.312, 7.376, 23.483], [2.035, 10.235, 20.213], [3.814, 7.377, 23.483], [3.726, 7.746, 18.09], [9.06, 8.52, 23.907], [5.529, 5.032, 20.296], [1.304, 1.078, 16.736], [0.395, 2.476, 18.18], [7.262, 6.027, 19.772], [0.314, 2.129, 23.476], [2.064, 6.077, 23.849], [3.818, 3.601, 22.084], [2.064, 0.83, 23.85], [0.312, 0.882, 21.893], [8.231, 9.618, 13.727], [7.179, 0.95, 19.81], [7.31, 7.376, 23.484], [7.066, 7.293, 14.575], [2.127, 8.959, 18.474], [2.064, 9.964, 22.378], [5.403, 9.017, 18.322], [2.065, 3.739, 18.597], [5.815, 7.397, 19.428], [8.663, 8.617, 16.539], [2.14, 2.302, 20.071], [2.013, 9.776, 16.411], [3.822, 0.882, 21.895], [2.064, 8.52, 23.905], [3.845, 1.141, 19.764], [9.018, 3.565, 16.325], [7.311, 0.882, 21.896], [0.316, 3.602, 22.082], [5.561, 8.523, 23.912], [2.068, 4.716, 22.371], [9.064, 6.079, 23.851], [5.566, 3.276, 23.898], [9.618, 2.225, 15.248], [0.483, 9.905, 13.705], [0.401, 7.835, 18.161], [7.322, 9.005, 15.415], [9.701, 0.801, 16.227], [5.566, 3.441, 16.776], [5.594, 2.056, 19.328], [4.086, 1.004, 14.104], [7.842, 3.697, 11.108], [3.885, 7.685, 14.751], [0.39, 5.034, 18.224], [3.832, 10.286, 18.319], [8.563, 1.83, 13.733], [9.9, 6.268, 15.845], [7.301, 10.031, 18.392]]}, "structure_after_r2SCAN": {"cell_angstrom": [10.5, 10.5, 29.0], "elements": "O O Si O O O O O O Si Si O Si Si Si O O O Si O O O Si O O O Si Si O O Si O O O Si O Si O O Si O O O O O Si O Si O Si Si O O Si Si Si O O O O O Si O O O O Si Si O O O O Hf O O Hf Hf O O Hf O O O Hf O O O O O O O O O Hf O O O Hf Hf O O Hf O Hf O O Hf O Hf O Hf O O O Hf O Hf Hf O O O O O Hf Hf O Hf Hf Hf Hf O O O O O O Hf O O O O Hf O O Ti Rb O Ti O Rb O Rb Rb Rb O O O Rb O", "tags": "011110111000001011111011111000010110111000100010011000110110111011010101211221211111222112112222112221111222212121111222221121121111112211222222111111111111111", "positions_angstrom": [[4.499, 5.243, 7.913], [2.002, 2.62, 9.53], [5.081, 4.663, 12.333], [6.752, 0.626, 15.071], [3.902, 9.276, 12.297], [5.368, 9.921, 7.743], [6.389, 5.347, 13.11], [0.399, 1.655, 11.467], [9.486, 5.914, 10.608], [0.792, 3.009, 8.563], [7.914, 2.068, 6.289], [8.447, 5.785, 8.422], [2.76, 0.124, 5.549], [0.438, 2.083, 5.778], [9.1, 6.891, 9.352], [2.792, 8.955, 5.135], [1.096, 6.13, 12.174], [10.452, 7.778, 9.07], [10.064, 6.648, 11.932], [7.896, 7.938, 9.493], [1.694, 9.109, 10.896], [0.823, 3.657, 5.394], [6.521, 7.981, 10.358], [6.06, 1.351, 9.708], [6.916, 7.395, 11.787], [10.302, 10.327, 9.633], [1.91, 2.254, 11.115], [3.788, 9.513, 7.936], [1.086, 4.467, 7.844], [6.609, 2.054, 5.284], [2.963, 7.455, 5.966], [6.316, 9.55, 10.54], [4.731, 3.863, 5.659], [4.964, 3.198, 12.791], [4.508, 5.738, 9.526], [4.02, 1.155, 5.13], [2.44, 5.306, 11.647], [9.999, 8.242, 11.567], [5.292, 7.195, 9.621], [8.201, 5.135, 6.965], [9.337, 1.757, 5.536], [6.716, 5.608, 6.396], [8.364, 0.957, 10.757], [8.079, 3.522, 6.993], [2.84, 0.066, 7.168], [6.01, 0.874, 8.158], [5.309, 4.837, 10.647], [5.057, 2.26, 5.816], [9.622, 5.495, 6.195], [9.854, 1.244, 10.277], [6.79, 0.526, 10.904], [3.342, 8.028, 7.443], [1.396, 0.926, 5.088], [5.08, 5.308, 6.384], [3.146, 9.874, 11.077], [7.312, 6.687, 13.169], [7.493, 1.018, 7.48], [2.883, 1.014, 11.409], [3.714, 5.603, 12.616], [1.676, 6.366, 5.983], [2.954, 5.736, 10.131], [7.571, 0.774, 13.688], [9.897, 2.622, 9.363], [4.261, 6.503, 5.585], [3.624, 9.764, 9.518], [8.971, 6.314, 13.094], [0.707, 5.04, 6.332], [0.271, 8.899, 10.241], [0.707, 1.94, 7.36], [2.062, 3.718, 11.803], [5.08, 1.998, 7.429], [6.502, 0.919, 12.422], [9.148, 4.952, 22.283], [5.575, 10.394, 20.194], [9.241, 10.483, 20.152], [3.896, 2.365, 23.388], [7.396, 2.366, 23.39], [1.038, 2.378, 14.925], [5.645, 6.314, 23.763], [3.952, 6.487, 19.537], [2.183, 7.698, 19.88], [3.655, 5.202, 18.06], [8.932, 7.677, 19.475], [9.292, 9.308, 18.353], [0.392, 9.089, 22.007], [9.149, 3.51, 23.812], [3.896, 9.088, 22.004], [5.851, 9.005, 16.338], [0.467, 10.625, 18.229], [3.9, 6.366, 21.804], [7.656, 5.203, 18.028], [9.24, 5.165, 20.133], [7.39, 9.087, 22.005], [9.14, 10.201, 22.29], [7.394, 6.368, 21.804], [9.141, 1.066, 23.762], [2.116, 5.22, 20.167], [0.422, 6.655, 19.654], [5.644, 10.204, 22.293], [7.4, 3.838, 21.996], [2.145, 3.507, 23.806], [0.377, 1.407, 19.763], [2.944, 2.421, 17.385], [9.272, 4.053, 18.259], [8.851, 2.432, 19.415], [0.396, 6.368, 21.803], [5.648, 4.954, 22.281], [5.644, 1.069, 23.769], [0.393, 7.611, 23.393], [2.104, 10.469, 20.124], [3.894, 7.612, 23.393], [3.81, 7.984, 18.018], [9.14, 8.756, 23.817], [5.61, 5.264, 20.195], [1.382, 1.318, 16.638], [0.472, 2.708, 18.103], [7.345, 6.248, 19.682], [0.394, 2.365, 23.387], [2.144, 6.312, 23.759], [3.898, 3.836, 21.994], [2.144, 1.066, 23.76], [0.392, 1.117, 21.803], [8.281, 9.817, 13.662], [7.259, 1.183, 19.726], [7.39, 7.612, 23.394], [7.066, 7.503, 14.498], [2.202, 9.186, 18.402], [2.144, 10.199, 22.288], [5.478, 9.26, 18.264], [2.142, 3.977, 18.504], [5.91, 7.622, 19.322], [8.715, 8.831, 16.46], [2.236, 2.534, 19.969], [2.077, 10.017, 16.302], [3.902, 1.117, 21.806], [2.144, 8.755, 23.816], [3.928, 1.367, 19.692], [9.145, 3.798, 16.215], [7.391, 1.118, 21.806], [0.396, 3.837, 21.992], [5.641, 8.759, 23.822], [2.148, 4.951, 22.281], [9.144, 6.314, 23.761], [5.647, 3.512, 23.808], [9.7, 2.449, 15.132], [0.514, 9.966, 13.764], [0.473, 8.069, 18.078], [7.362, 9.222, 15.358], [9.758, 1.041, 16.131], [5.636, 3.67, 16.712], [5.668, 2.284, 19.252], [4.118, 1.072, 14.123], [7.895, 3.674, 11.342], [3.95, 7.776, 14.812], [0.469, 5.27, 18.126], [3.898, 10.52, 18.235], [8.601, 2.035, 13.63], [9.918, 6.489, 15.82], [7.381, 10.259, 18.31]]}, "run_times": ["melt and quench of 2 cells with the learned potential PET-MAD, 64 runs (159 atoms): 2,963 to 5,869 s each on 4 vCPUs (AMD EPYC, Intel Xeon).", "r²SCAN relaxation, 126 runs (159 atoms): 98 to 1,283 s each on 16 vCPUs (AMD EPYC, Intel Xeon).", "HSE06 single point, 4 runs (159 atoms): 597 to 708 s each on 16 vCPUs (AMD EPYC)."]}